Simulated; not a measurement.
{"fragment": "CH2CHCHC", "formula": "C4H4", "face": "Mo(110)", "about": "Part of a network of reactions for the thermal atomic layer deposition of Mo on itself. The slab was cut from the crystal at rev-vdW-DF2's lattice (a = 3.149 Å), and is 6.7 Å thick, with its lowest 50% of atoms held. In rev-vdW-DF2's tests of this slab with Cl, CO and an adatom, a finer k-mesh than the energies' moved an energy of adsorption by up to 0.03 eV (1.5%), a wider cell (where the site was the same) by 0.02 eV (0.8%), and more held layers by 0.02 eV (0.9%), where the percentages are of those energies' mean size. ", "method": "Plane-wave PAW DFT. rev-vdW-DF2 made the structures and vibrations, from starts that learned potentials proposed, and r²SCAN+rVV10, optB88-vdW and RPBE are single points on those structures. optB88-vdW is close kin to rev-vdW-DF2, so their agreement shows little, and RPBE has no dispersion, so it binds large fragments too weakly. A star marks what is adsorbed. Each fragment is alone in its cell on a clean face, where a film that grows is crowded and rough. Energies are electronic, with no zero-point energy unless they say so. The slab is Mo64, with its lowest 32 atoms held, in a cell of 1.12 nm² by 22.5 Å, with a dipole correction. Its k-mesh is 2×2 shifted for structures and 3×3 for energies, which are extrapolated from a Gaussian smearing of 0.2 eV. Each energy had a search for lower electronic states. rev-vdW-DF2's also tested for a magnet, and the other methods have spin only where it found one. Free molecules and solids were relaxed in rev-vdW-DF2 too, in cells and meshes of their own, and each method has one cutoff for them and the slab. Atoms count as bonded within 1.22 times the sum of their covalent radii plus 0.1 Å, and hollows of different stacking aren't told apart. Wavenumbers are with the slab held still, so by the reduced mass the stretch of a bond to one of its atoms is too low, by up to about half where that atom is much the lighter.", "search": "The learned potential PET-MAD relaxed 56 starts, which were made by docking it at random sites. It then tried 32 changes to the lowest. Another learned potential relaxed 96 more starts. DFT relaxed 5 of the proposed structures.", "known_errors": ["Against 9 binding energies of H, O and small molecules on Ru, Rh and Ir, derived from measurements, the mean absolute error was 0.33 eV (29% of the mean size) in rev-vdW-DF2, 0.49 (43%) in r²SCAN+rVV10, 0.33 (29%) in optB88-vdW and 0.29 (25%) in RPBE. In rev-vdW-DF2, all of them were too strong. RPBE's error is mostly that of NH₃ and two alkanes, which it binds too weakly or not at all. In rev-vdW-DF2, 7 differences between them of over 0.2 eV (0.61 on average) were 25% off, and 100% had the right sign. So rev-vdW-DF2 missed our pass mark (0.2 eV and 25%, with differences under 50% off and 85% right in sign). Trends between faces are barely tested. No measured case had a halogen, a precursor or a large ligand, or was on Mo or a compound.", "A random 75 early fragments were searched again, about three times as hard and from another seed. In rev-vdW-DF2 that found a state over 0.1 eV lower (3% of a mean formation energy) in 6 of them, by at most 0.8 eV. The larger ones among them had had about 50 to 65 starts on PET-MAD, where later ones have 112."], "first_starts_that_became_something_else_on_PET-MAD": {"CH2CHCCH*": 1}, "formation_energy_eV": {"reaction": "4 CH4(g) → CH2CHCHC* + 6 H2(g)", "rev-vdW-DF2": 2.52, "r²SCAN+rVV10": 2.82, "optB88-vdW": 2.65, "RPBE": 4.02, "range": "1.50 eV, 50% of their mean size (0.30 eV without RPBE)", "signs": "agree"}, "in_rev-vdW-DF2": {"bonded": "C to 3 Mo (×2); C to 1 Mo; C to 2 Mo; H to 1 Mo", "bonds_to_the_slab_Å": {"C1–Mo(s)": [2.02, 2.19, 2.34], "C2–Mo(s)": [2.24], "C4–Mo(s)": [2.43, 2.5], "C6–Mo(s)": [2.39, 2.39, 2.43], "H7–Mo(s)": [2.05]}, "own_bonds_Å": {"C1–C2": 1.42, "C2–H3": 1.09, "C2–C4": 1.46, "C4–H5": 1.1, "C4–C6": 1.51, "C6–H7": 1.15, "C6–H8": 1.11}, "bader_charge_e": -1.54, "bader_charges_e": {"C1": -0.85, "C2": -0.13, "H3": 0.05, "C4": -0.23, "H5": 0.04, "C6": -0.47, "H7": -0.01, "H8": 0.05}, "work_function_eV": {"clean": 4.84, "with_it": 4.41}, "d_band_centre_of_the_bonded_atoms_when_clean_eV": -0.21, "largest_move_of_a_slab_atom_Å": 0.17, "wavenumbers_cm-1": "163 180 256 301 358 387 453 492 581 654 752 843 849 1000 1010 1049 1174 1267 1315 1393 2404 2912 3019 3033", "poses_and_their_eV_above_it_on_the_structures_mesh": [["C to 3 Mo (×2); C to 1 Mo; C to 2 Mo; H to 1 Mo", 0.0], ["C to 4 Mo; C to 1 Mo (×2); C to 3 Mo; H to 1 Mo", 0.03], ["C to 3 Mo (×2); C to 1 Mo (×2)", 0.15], ["C to 3 Mo; C to 1 Mo; C to 2 Mo (×2)", 0.32]], "structure_Å": "C1 0.00 0.00 1.38; C2 0.66 0.93 2.23; H3 1.39 0.63 2.99; C4 0.31 2.35 2.11; H5 0.87 3.02 2.77; C6 -1.12 2.70 1.79; H7 -1.76 1.77 1.98; H8 -1.57 3.44 2.47; Mo(s) -0.63 -1.42 0.08; Mo(s) -1.56 1.12 0.05; Mo(s) 1.30 1.22 0.10; Mo(s) 0.24 3.65 0.07; Mo(s) -2.44 3.75 0.04"}, "run_times": ["a search for a fragment's poses with the learned potential PET-MAD (72 atoms): 176 s on 16 vCPUs (AMD EPYC).", "relaxations with a learned potential, and not DFT (72 atoms): 17 s on one shared H100.", "rev-vdW-DF2 relaxation of a slab, 6 runs (64 to 72 atoms): 29 to 78 s each on 16 vCPUs (AMD EPYC).", "rev-vdW-DF2 single point on a slab, with a search for lower electronic states, 4 runs (64 to 72 atoms): 19 to 242 s each on 16 vCPUs (AMD EPYC).", "r²SCAN+rVV10 single point on a slab, with a search for lower electronic states, 2 runs (64 to 72 atoms): 123 to 124 s each on 16 vCPUs (AMD EPYC).", "optB88-vdW single point on a slab, with a search for lower electronic states, 2 runs (64 to 72 atoms): 37 to 41 s each on 16 vCPUs (AMD EPYC).", "RPBE single point on a slab, with a search for lower electronic states, 2 runs (64 to 72 atoms): 32 to 44 s each on 16 vCPUs (AMD EPYC).", "rev-vdW-DF2 force constants of an adsorbate by finite differences in the DFT code, 2 runs (72 atoms): 275 to 298 s each on 16 vCPUs (AMD EPYC)."]}